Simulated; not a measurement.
{"formula": "CuSeO3", "space_group": "Pbca", "property": "magnetic ground state among collinear orders", "method": {"name": "r²SCAN+U (U = 3 eV on Cu)", "program": "dft", "known_error": "It can choose the wrong order, or give one to a crystal that really has none, and on three antiferromagnets of divalent Cu in our tests, r²SCAN with a U made the strongest coupling 1.3 to 1.9 times the measured one. Its competing phases and elements may have used any of our builds. Put on one zero, their energies agreed within 0.13 meV per atom in nine of ten, but about one magnetic run in fifty ended in another state."}, "notes": ["The moments are spins alone, and a site's is that within a sphere whose radius is about 0.4 of its atom's shortest bond.", "A label such as O1 counts that element's sites, in the structure's order.", "In our tests on ten oxides and oxychlorides of divalent Cu, the gap in r²SCAN with a U missed measured ones by 0.4 eV on average, and was from 1.0 too narrow to 0.4 too wide."], "caution": "Some of these results are doubtful; see the notes after them.", "structure": {"cell": {"a": 5.962, "b": 12.259, "c": 7.053}, "sites": [["Cu", "8c", 0.1501, 0.0929, 0.078], ["Se", "8c", 0.1098, 0.1455, 0.5511], ["O", "8c", 0.0273, 0.5915, 0.1439], ["O", "8c", 0.1452, 0.5692, 0.5415], ["O", "8c", 0.2034, 0.2357, 0.9592]], "relaxed_in": "r²SCAN+U (U = 3 eV on Cu)", "starting_structure": "a calculated one from the Materials Project"}, "values": {"magnetic_order": "antiferromagnetic", "kind_of_order_is_decided_in_this_method": true, "net_moment_μB_per_formula_unit": 0.0, "site_moments_μB": {"Cu": [0.72, -0.72], "O1": [0.07, -0.07], "O3": [0.05, -0.05]}, "list_of_orders": [{"order": "the ground state's order (spins opposed in all of the Cu–Cu pairs at 3.08 Å, none at 3.84 Å, all at 4.87 Å and none at 5.00 Å)", "energy_meV_per_magnetic_atom": -15.2}, {"order": "spins opposed in all of the Cu–Cu pairs at 3.08 Å, all at 3.84 Å, all at 4.87 Å and none at 5.00 Å", "energy_meV_per_magnetic_atom": -13.4}, {"order": "spins opposed in all of the Cu–Cu pairs at 3.08 Å, half at 3.84 Å, all at 4.87 Å and half at 5.00 Å", "energy_meV_per_magnetic_atom": -13.2}, {"order": "spins opposed in all of the Cu–Cu pairs at 3.08 Å, half at 3.84 Å, none at 4.87 Å and half at 5.00 Å", "energy_meV_per_magnetic_atom": -13.1}, {"order": "parallel spins", "energy_meV_per_magnetic_atom": 0}]}, "measured": ["Measured on CuSeO3 (Pnma): saturation moment per atom 0.14 μB (powder, magnetometry).", "Measured on CuSeO3 (Pnma): saturation moment per atom 0.16 μB (powder, SQUID magnetometry in 1 T)."], "ground_state": {"method": "r²SCAN+U", "program": "dft", "energy_above_hull_meV_per_atom": 0}, "notes_on_the_results": {"notes": ["By their coarse meshes of k-points, the list's energies can be several meV off.", "Spins are opposed in all of the Cu–Cu pairs at 3.10 Å and in none at 3.84 Å. The spins form (010) layers 2.3 to 3.9 Å apart, two up and two down.", "This is the lowest state found from 35 collinear starts. The list's distances and energies, per Cu, are from rougher runs with fewer k-points, on the structure relaxed from parallel spins. With the two compared states relaxed and with the full k-points, this state lies 16.2 meV per Cu below parallel spins. The list leaves out further states, from −13.0 up.", "The electrons with a U may settle in several states, and this is the lowest that a search found in this cell."]}}